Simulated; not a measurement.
{"formula": "BeSiAs2", "space_group": "I-42d", "property": "point defect", "of": {"defect": "interstitial As"}, "method": {"name": "DD-RSH-CAM supercell at one k-point, with the atoms held where r²SCAN left them after a search in PBEsol, and corrected for its size", "program": "VASP 6.6.1, with our DFT code for the band gap and the permittivities, and pydefect 0.10.1 for the correction", "known_error": "This sort of defect wasn't checked systematically, but donors' levels deeper than 0.1 eV were 0.4 eV from measured ones on average, and anion vacancies' 0.2 eV."}, "notes": ["Charges from +1 to −3 were calculated, in a supercell of 48 atoms whose images lie 10.0 Å apart. There, at one mean-value k-point, away from Γ, VASP relaxed 16 defect structures with PBEsol, and then, with r²SCAN, the best at each charge that the defect held. A relaxation stops, often at its first step in the second functional, once it is predicted to gain under 4 meV more in the first or 8 meV in the second, and that gain is counted. One that runs out of steps may have up to 50 meV left. The size correction (after Kumagai and Oba) uses a static permittivity of 10.5 to 10.8 by axis.", "VASP then ran DD-RSH-CAM on four of the defect's structures and on the perfect cell, with the atoms held. Those are the states that were stable in r²SCAN or might become so, and the hybrid hasn't tested any other charge. The valence-band top is the perfect cell's highest level, moved by r²SCAN's step from its k-point to the true top, and the gap of 1.7 eV is DD-RSH-CAM's by our DFT code. DD-RSH-CAM's share of exact exchange falls from 100% at short range to 10% at long range, which is the inverse of the crystal's electronic permittivity, and is half way between at 0.4 Å.", "Only its likeliest places were calculated, so a lower one may have been missed. Only the nearest neighbours are listed, so longer bonds may be left out.", "The remaining notes are on the crystal's structure and ground state.", "The gap in r²SCAN is typically 20 to 30% too narrow, by our tests."], "structure": {"cell": {"a": 5.334, "c": 10.646}, "sites": [["Be", "4a", 0, 0, 0], ["Si", "4b", 0, 0, 0.5], ["As", "8d", 0.2331, 0.25, 0.125]], "relaxed_in": "r²SCAN", "starting_structure": "a calculated one from the Materials Project"}, "values": {"host_band_gap_eV": 1.68, "stable_charges": [1, -1], "further_charges_may_be_stable": true, "transition_levels": [{"charges": "+1/-1", "above_valence_band_eV": 1.0, "below_conduction_band_eV": 0.68}]}, "ground_state": {"method": "r²SCAN", "program": "our DFT code", "energy_above_hull_meV_per_atom": 0, "magnetic_order": "none"}, "notes_on_the_results": {"notes": ["As the Fermi level rises through the gap, the defect's charge goes from +1 to −1. (+1/−1) lies 1.00 eV above the valence-band top and 0.68 eV below the conduction-band bottom. It takes more than one electron at once, but there the charge 0 lies 0.02 eV higher, so near that a negative U isn't shown.", "Counting from the valence-band top, the study from r²SCAN's energies, in HSE06's gap of 1.7 eV, has (+1/−1) at 0.92 eV. That puts (+1/−1) 0.73 eV below HSE06's conduction-band bottom.", "At a charge of −1, it has 2 Si at 2.19 to 2.49 Å and 1 As at 2.36 Å, and one As atom has moved 0.9 Å away from it. At a charge of +1, it has 1 Be at 2.06 Å and 2 As at 2.36 to 2.46 Å, and one Be atom has moved 0.8 Å away from it."]}, "run_times": {"this_property": ["Our DFT code, r²SCAN DFPT permittivity and Born charges with their ground state (8 atoms, 147 k-points, further k-points of its own for the field's response): 14 s on 16 vCPUs (AMD EPYC).", "Our DFT code, RPA@r²SCAN dielectric matrix at one q-point with its ground state (8 atoms, 4 k-points, 632 empty bands, 150 eV screening cutoff): 14 s on 16 vCPUs (AMD EPYC).", "Our DFT code, DD-RSH-CAM single point (8 atoms, 5×5×5 k-mesh): 37 s on 16 vCPUs (AMD EPYC).", "Our DFT code, DD-RSH-CAM's screened stand-in single point with band energies (8 atoms, 5×5×5 k-mesh, bands at 2 k-points): 68 s on 16 vCPUs (AMD EPYC).", "Our DFT code, r²SCAN single point (8 atoms, 75 k-points): 7 s on 4 vCPUs (AMD EPYC).", "Our DFT code, HSE06 single point with band energies (8 atoms, 5×5×5 k-mesh, bands at 2 k-points): 38 s on 16 vCPUs (AMD EPYC).", "Our DFT code, r²SCAN single point with band energies (8 atoms, 147 k-points, bands at 4 k-points): 8 s on 4 vCPUs (AMD EPYC).", "Our DFT code, r²SCAN DFPT Γ-point phonons, permittivity and Born charges with their ground state (8 atoms, 147 k-points, further k-points of its own for the field's response): 25 s on 16 vCPUs (AMD EPYC).", "pydefect, finite-size charge corrections, 24 runs: 2 to 4 s each on 4 vCPUs, summing to 55 s.", "Its runs, timed or not, include those on the perfect crystal, and the semilocal search for the defect's structures."]}}